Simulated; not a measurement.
{"material": "amorphous Hf₀.₅Zr₀.₅O₁.₇₁N₀.₁₉ on Si", "family": "amorphous insulators on silicon, germanium and other cubic channels", "design": {"channel": "Si", "host": "Hf", "guest": "Zr", "share": 0.5, "nitrogen": 0.1}, "what": "band alignment of amorphous Hf₀.₅Zr₀.₅O₁.₇₁N₀.₁₉ and Si(001), as the mean of 10 stacks", "method": "A stack is periodic, with two abrupt interfaces on Si(001), and has no native oxide, interlayer, hydrogen or fixed charge. The insulator has just enough extra anions to take the electrons of the faces' cut bonds. The insulator was melted and quenched between the faces by the learned potential PET-MAD, with every mass set to 25 u, under restraints that keep the channel whole, its back bonds free of anions, the anions apart and the film unpolarised. Then r²SCAN relaxed it for up to about eight steps at one k-point, with the channel's inner planes held, and lined up the two sides by the potentials at their atoms. The insulator's edges are medians over 6 cells of the glass alone, which PET-MAD quenched and r²SCAN relaxed. They are from PBE0 with 1/ε∞ of exact exchange, in one snapshot of PET-MAD's zero-point and 300 K vibrations. The channel's edges are HSE06's at r²SCAN's lattice, with the valence edge raised as spin–orbit coupling raises r²SCAN's. The code is our DFT code, but for the channel's lattice and spin–orbit shift and the glass's ε∞, which are VASP's. The optical permittivity is from r²SCAN in VASP.", "check_against_measurements": {"summary": "This method failed its check, against internal photoemission from one group on 12 channels and photoemission from seven groups on silicon. Between channels, a change in the insulator's conduction edge over the channel's valence edge was 0.68 eV off (root mean square), where 0.5 was allowed and predicting no change gives 0.70. A change of insulator was 0.69 eV off for electrons, against 0.64, and 0.87 for holes, against 0.92. Without silica, both were about twice as far off as predicting no change. Against internal photoemission, the conduction edges of insulators other than silica lay 0.5 eV too low on silicon, on average, and 0.5 eV too high on germanium. Barriers for holes were 0.7 eV too high on average, and Al₂O₃'s and HfO₂'s on silicon 0.9 to 2.3 eV too high. Nine of the alloy channels weren't compared, SiGe among them. The channel's gap, which the barrier for electrons subtracts, is unchecked, as are the density, the permittivity and the bonds.", "properties": {}}, "caveats": ["The potential feels no long-range field, and it sets where the ions near the interface end up, and so the interface's dipole. Melting eight pairs again in r²SCAN moved their mean barriers by up to 0.7 eV, and the standard errors leave that out.", "A stack has a gap if r²SCAN gives it over 0.3 eV at its one k-point. The others are averaged in, and the mean is unsound if they are the majority.", "By our own rule, a cell is partly crystallised if its cations' strongest Bragg peak is over half a perfect crystal's. Glassy ones have 0.15 to 0.4 of it, and some lie between.", "The hybrid's gaps of these glasses can miss those of real films by about 2 eV either way. Silica's is 9.9 eV against a measured 8.9 (Afanas'ev and Stesmans, 2000)."], "against_photoemission": "This very pair wasn't compared. In the check's Al₂Hf₂O₇ on Si, the insulator's conduction edge over the channel's valence edge is 0.76 eV below one group's measured value, and the barrier for holes is 1.77 eV above one group's measured value. In the check's HfO₂ on Si, the insulator's conduction edge over the channel's valence edge is 0.65 eV below the median of 3 series of measurements (whose values span 0.1 eV), and the barrier for holes is 1.12 eV above the median of 6 series of measurements (whose values span 0.6 eV). In the check's Hf₀.₇Si₀.₃O₂ on Si, the insulator's conduction edge over the channel's valence edge is 0.37 eV below the median of 2 series of measurements (whose values span 0.5 eV), and the barrier for holes is 1.20 eV above the median of 2 series of measurements (whose values span 0.6 eV). In the check's Hf₀.₉Si₀.₁O₂ on Si, the insulator's conduction edge over the channel's valence edge is 0.25 eV below one group's measured value, and the barrier for holes is 0.63 eV above one group's measured value. In the check's ZrO₂ on Si, the insulator's conduction edge over the channel's valence edge is 0.57 eV below the median of 3 series of measurements (whose values span 1.0 eV), and the barrier for holes is 0.30 eV above the median of 3 series of measurements (whose values span 0.6 eV). Nitrogen moves the valence edge, and this design may miss by another amount.", "percent_of_stacks_with_a_gap": 100.0, "channel_gap_ev": 1.117, "values": {"electron_barrier_ev": 0.899, "hole_barrier_ev": 2.864, "insulator_gap_ev": 4.88, "density_g_cm3": 7.264, "optical_permittivity": 4.635}, "standard_errors_of_sampling": {"electron_barrier_ev": 0.151, "hole_barrier_ev": 0.14, "insulator_gap_ev": 0.106, "density_g_cm3": 0.052, "optical_permittivity": 0.025}, "standard_deviation_between_stacks_ev": 0.389, "with_the_glass_edges_from": {"r2scan": {"electron_barrier_ev": 0.37, "hole_barrier_ev": 2.121}, "hse06": {"electron_barrier_ev": 0.717, "hole_barrier_ev": 2.674}, "dielectric_dependent_pbe0_at_rest": {"electron_barrier_ev": 0.965, "hole_barrier_ev": 2.888}}, "partly_crystallised_but_counted_with_the_rest": {"stacks": "2 of 10", "cells_of_the_glass": "1 of 6"}, "definitions": "The barrier for holes is the channel's valence edge less the insulator's, and that for electrons is the insulator's conduction edge less the channel's. By our own rule, the glass's valence edge passes over one filled level for every 20 anions, which in oxides usually puts it 0.2 to 0.7 eV under the highest, and with nitrogen can put it further. Its conduction edge passes over up to as many empty levels that are spread over fewer than ten atoms.", "run_times": ["r²SCAN and HSE06 on the channel's crystal in our DFT code (8 atoms): 26 s on 16 vCPUs (Intel Xeon).", "melt, quench and vibrations of the glass with PET-MAD, 6 runs (99 atoms): 913 to 2,389 s each on 4 vCPUs (AMD EPYC, Intel Xeon).", "r²SCAN relaxation of the glass in our DFT code, 6 runs (99 atoms): 178 to 610 s each on 16 vCPUs (Intel Xeon).", "levels of the glass in our DFT code, once with HSE06 and twice with dielectric-dependent PBE0, 6 runs (99 atoms): 324 to 1,142 s each on 16 vCPUs (AMD EPYC, Intel Xeon).", "melt and quench of the insulator on the channel with PET-MAD, 10 runs (214 atoms): 568 to 1,308 s each on 16 vCPUs (AMD EPYC, Intel Xeon).", "r²SCAN relaxation of the stack in our DFT code, 10 runs (214 atoms): 130 to 380 s each on 16 vCPUs (AMD EPYC, Intel Xeon)."]}